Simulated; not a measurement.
{"formula": "MgPdCuAl", "space_group": "F-43m", "property": "relaxed structure and formation energy", "method": {"name": "r²SCAN", "program": "dft", "known_error": "On alloys and other crystals with few anions or none in our tests, it missed measured formation enthalpies by 0.05 eV per atom and volumes by 1.5% on average. Its competing phases and elements may have used any of our builds. Put on one zero, their energies agreed within 0.13 meV per atom in nine of ten, but about one magnetic run in fifty ended in another state."}, "notes": ["A learned potential took the relaxation's first steps, and DFT finished it. No distortion of lower symmetry was looked for, except any that an order of spins or orbitals brings, so the crystal may be unstable against one.", "The hull is built from a list of measured and predicted phases of these elements, in the same method. Most of those were relaxed by a learned potential and then loosely by DFT, which in a few left the potential's cell as it was.", "In our tests the cohesive energies of 22 transition metals missed by 0.4 eV per atom on average, and a compound carries its elements' errors in proportion.", "The states at the Fermi level are averaged over about 0.1 eV.", "The formation energy is relative to hcp Mg, fcc Pd (ferromagnetic in r²SCAN, unlike the real metal; the moments lower that metal by about 10 meV per Pd atom), fcc Cu and fcc Al.", "Our list of phases has no other structure of this formula, so none was compared."], "structure": {"cell": {"a": 6.128}, "sites": [["Mg", "4a", 0, 0, 0], ["Pd", "4c", 0.25, 0.25, 0.25], ["Cu", "4d", 0.75, 0.75, 0.75], ["Al", "4b", 0.5, 0.5, 0.5]], "relaxed_in": "r²SCAN", "before_relaxation": {"source": "a calculated one from the Open Quantum Materials Database", "space_group": "F-43m", "cell": {"a": 6.179}, "sites": [["Mg", "4a", 0, 0, 0], ["Pd", "4c", 0.25, 0.25, 0.25], ["Cu", "4d", 0.75, 0.75, 0.75], ["Al", "4b", 0.5, 0.5, 0.5]]}}, "values": {"formation_energy_eV_per_atom": -0.515, "energy_above_hull_meV_per_atom": 35, "cohesive_energy_eV_per_atom": 3.84, "band_gap_eV": 0.0, "states_at_fermi_level_per_eV_per_atom": 0.28, "unenhanced_sommerfeld_coefficient_mJ_per_K2_per_mol_of_atoms": 0.66, "density_g_per_cm3": 6.39, "volume_Å3_per_atom": 14.38, "magnetic_order": "none", "dimensions_of_bonding": 3, "is_polar": false, "nearest_neighbours_Å": {"Mg–Cu": 2.65, "Mg–Pd": 2.65, "Pd–Al": 2.65}, "neighbours": {"Mg": "4 Pd at 2.65 Å, 4 Cu at 2.65 Å and 6 Al at 3.06 Å", "Pd": "4 Al at 2.65 Å, 4 Mg at 2.65 Å and 6 Cu at 3.06 Å", "Cu": "4 Mg at 2.65 Å, 4 Al at 2.65 Å and 6 Pd at 3.06 Å", "Al": "4 Pd at 2.65 Å, 4 Cu at 2.65 Å and 6 Mg at 3.06 Å"}, "lowest_mixture_of_other_formulas": [{"formula": "Mg2Cu3Al", "space_group": "P6_3/mmc", "share_of_atoms": 0.5, "formation_energy_eV_per_atom": -0.232, "structure_is_from": "Alexandria"}, {"formula": "MgPd2Al", "space_group": "P4/mmm", "share_of_atoms": 0.333, "formation_energy_eV_per_atom": -0.838, "structure_is_from": "Alexandria"}, {"formula": "PdAl", "space_group": "P2_13", "share_of_atoms": 0.167, "formation_energy_eV_per_atom": -0.926, "structure_is_from": "the Materials Project"}], "energy_above_that_mixture_meV_per_atom": 35}, "notes_on_the_results": {"notes": ["No lower state came from starting with parallel spins."]}, "run_times": {"relaxation_and_ground_state": ["The learned potential PET-MAD, first guess at the structure, which DFT may not use (4 atoms): 12 s on 4 vCPUs (AMD EPYC).", "r²SCAN single point, 4 runs (4 atoms): from 5 s (8×8×8 k-mesh, light settings) to 8 s (8×8×8 k-mesh, spin-polarised, light settings) on 4 vCPUs, summing to 25 s.", "r²SCAN relaxation, 2 runs (4 atoms): 6 s (9×9×9 k-mesh, 2 steps) and 15 s (15×15×15 k-mesh, 4 steps) on 4 vCPUs (AMD EPYC).", "r²SCAN single point with band energies (4 atoms, 9×9×9 k-mesh, bands at 132 k-points): 8 s on 4 vCPUs (AMD EPYC).", "Together these used 4.4 vCPU-minutes."]}}